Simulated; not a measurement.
{"formula": "NbW", "space_group": "Cmmm", "property": "electric field gradients and quadrupole couplings", "method": {"name": "r²SCAN", "program": "dft", "known_error": "In our tests on 74 crystals, 83 quadrupole couplings of various elements lay typically 10% from the measured ones, and within 25% four times in five, though small ones can be far off."}, "notes": ["The gradients are for atoms at rest. Vzz is the tensor's principal value of largest size. A coupling is the size of eQVzz/h, for the isotope's tabulated quadrupole moment Q (Stone, IAEA, INDC(NDS)-0833, 2021).", "Spin–orbit coupling is left out, which can move the gradients at and beside W. In our tests it moved some heavy elements' by next to nothing, and Bi's in Bi₂Se₃ by over half.", "We haven't compared a gradient at W with measurement, so the known error doesn't cover it."], "caution": "Some of these results are doubtful; see the notes after them.", "structure": {"cell": {"a": 3.218, "b": 4.546, "c": 4.579}, "sites": [["Nb", "2a", 0, 0, 0], ["W", "2c", 0.5, 0, 0.5]], "relaxed_in": "r²SCAN", "starting_structure": "a calculated one from the Materials Project"}, "values": {"sites": {"Nb": {"Vzz_1e21_V_per_m2": 4.59, "asymmetry": 0.86, "Vzz_axis": "along b", "isotope": "93Nb", "quadrupole_coupling_size_MHz": 35.5, "highest_NQR_line_MHz": 5.55}, "W": {"Vzz_1e21_V_per_m2": -9.28, "asymmetry": 0.67}}}, "ground_state": {"method": "r²SCAN", "program": "dft", "energy_above_hull_meV_per_atom": 18, "magnetic_order": "none"}, "notes_on_the_results": {"notes": ["By Löwdin's projections, Nb's d orbitals hold 4.39 electrons, and dxy + dx²−y² − (dxz + dyz)/2 − dz² is −0.02, with z along the axis of Vzz. These counts move charge from anions to cations, so they compare only between sites with like neighbours, and to about 0.03 electron. A positive imbalance makes Vzz more positive, but uneven p orbitals, which aren't counted, often outweigh it.", "At W, a coarser mesh of k-points may change the gradient by up to a quarter, or by 0.04 × 10²¹ V/m² where it is small.", "Where the asymmetry is near 1, Vzz's sign and axis say little.", "The remaining notes are on the crystal's structure and ground state.", "The crystal lies 18 meV per atom above another structure of this formula, one from OQMD in space group Fd-3m."]}, "run_times": {"this_property": ["r²SCAN single point with electric field gradients (2 atoms, 32,000 k-points): 13 s on 16 vCPUs (AMD EPYC).", "r²SCAN single point with electric field gradients (2 atoms, 11,250 k-points): 16 s on 4 vCPUs (AMD EPYC).", "r²SCAN single point (2 atoms, 6,912 k-points): 18 s on 4 vCPUs (AMD EPYC).", "Together these used 5.7 vCPU-minutes."]}}